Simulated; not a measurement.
{"material": "amorphous SiO₂/largely crystalline HfO₂ with an oxide layer of Lu, at 3.6×10¹⁴ cations/cm²", "family": "thinner and thicker dipole layers between amorphous silica and largely crystalline hafnia", "design": {"dopant": "Lu", "codopant": null, "share": 50, "cations": 4}, "added_cations_1e14_per_cm2": {"Lu": 3.63}, "method": "Learned potentials made this structure. NEP89 quenched the two films, and PET-MAD relaxed them, and then, with every mass set to 25 u, melted the middle of the stack at 5000 K, held it at 3200 K for 4.5 ps, cooled it to 1400 K in 9 ps and then to 100 K, and relaxed it. r²SCAN at 500 eV (PAW, Γ point, dipole correction) then relaxed it for up to 12 steps, towards 0.12 eV/Å. Atoms tagged 0 stayed where the potentials put them, and those tagged 2 moved as one body. The undoped stacks' and crystalline oxides' values were calculated beforehand in the DFT code, with the same PAW files. A threshold shift is the vacuum step of a blank, which is the same stack with a layer of HfO₂, less this stack's. The blank's layer has as many cations as this one. What HSE06 adds to the blank is taken from a blank with eight. No cell was tested for whether bonds still join the silica to the hafnia.", "check_against_measurements": "At this dose the method failed its check. With La, Al and Y, mean shifts from the blank were 0.165 V off, where predicting no shift gives 0.166, though the three came out in the measured order. From the stack with no layer, which wasn't the check's zero, they were 0.05 V off. The measured values were interpolated or scaled from other doses, and the other elements and quantities are unchecked at this one. No measured shift was compared for Lu.", "limits": "There is no silicon channel, gate metal or fixed charge, and the layer was put at the interface by hand. The potentials have no explicit long-range electrostatics. PET-MAD's energies favour large dipoles more than r²SCAN's do, so it probably exaggerates differences between layers. The slab's free faces can set its gap. The melt's height is fixed by an assumed volume for each oxide, which the added thickness mostly repeats.", "note": "This is one small glass. Its step scatters from glass to glass by 0.6 to 1.2 V, depending on the layer, so only the mean of many is a prediction. A state's shares are as the DFT code divides it among the atoms, and another division would give other shares.", "zero_of_the_shifts": "The blank only adds HfO₂ to HfO₂, which should shift nothing, yet its vacuum step lies 0.21 ± 0.05 V from that of the stack with no layer, for an unknown cause. So the zero of these shifts is unsure by about that much, and those from the blank were mostly more negative than the measured ones. This layer's mean shift is negative from the blank and positive from the stack with no layer, so the calculation doesn't show which way it moves a threshold.", "threshold_shift_of_all_cells_V": {"mean": -0.047, "standard_error": 0.087, "cells": 128, "mean_from_the_stack_with_no_layer": 0.166}, "r2SCAN": {"vacuum_step_hafnia_less_silica_eV": -1.091, "slab_gap_eV": 3.997, "highest_filled_state_shares": {"O": 0.93, "Si": 0.0, "Hf": 0.04, "Lu": 0.03}, "lowest_empty_state_shares": {"O": 0.39, "Si": 0.0, "Hf": 0.61, "Lu": 0.0}, "threshold_shift_V": -0.751, "largest_force_left_eV_per_angstrom": 0.262, "dopants": {"Lu": {"effective_coordination_number": 5.39, "oxygen_bond_angstrom": 2.203, "share_of_its_oxygens_on_Si": 0.4, "share_of_its_oxygens_on_Hf": 0.8}}, "Si_O_Si_bridges": 41, "oxygens_on_one_Si": 14, "O_O_bonds": 0}, "structure_from_the_learned_potentials": {"cell_angstrom": [10.5, 10.5, 28.0], "elements": "O Si O Si O O O Si Si Si Si O O O O O O O Si O O O O O O O O Si Si O O O Si Si Si Si O O O O O Si O Si Si O O Si O O O Si Si Si O O Si O O O O O O O O O O Si Si O O Si O O O Hf Hf O O O O Hf Hf O O Hf O O O Hf Hf O Hf O O O O O O Hf Hf Hf O Hf Hf O O O O O O O O O Hf Hf Hf O O O O Hf Hf O O O Hf O O Hf O Hf Hf O Hf O O O O Hf O O O O O O O Lu O O O Lu Lu Lu", "tags": "0001110010001000011100110010001011000011000011100001111111001111101111101221112211222212211111211122221112111111111222212222221111212121221222221111111111", "positions_angstrom": [[5.39, 8.342, 6.101], [2.246, 3.444, 6.185], [2.34, 6.485, 8.169], [3.591, 9.124, 11.036], [8.913, 5.461, 10.821], [0.538, 8.395, 16.059], [1.194, 2.421, 5.468], [0.856, 8.887, 6.684], [7.772, 4.379, 10.3], [4.861, 2.137, 6.8], [2.404, 6.354, 6.54], [0.125, 1.775, 7.793], [9.477, 9.405, 10.987], [1.341, 10.381, 6.246], [5.27, 7.155, 8.417], [6.27, 3.005, 6.812], [5.158, 4.375, 8.66], [3.686, 2.978, 10.67], [2.754, 1.676, 11.119], [5.19, 6.968, 13.271], [3.773, 2.955, 5.893], [7.704, 4.504, 8.695], [8.976, 0.296, 13.39], [2.674, 6.229, 12.714], [3.962, 6.274, 6.171], [1.108, 8.76, 8.281], [2.54, 8.167, 10.269], [6.443, 4.4, 7.664], [5.823, 9.786, 6.715], [7.312, 9.922, 6.126], [7.514, 0.368, 10.638], [1.628, 7.661, 5.945], [3.607, 7.393, 13.356], [7.186, 1.872, 11.124], [0.986, 2.712, 8.772], [5.941, 8.342, 9.272], [6.418, 5.698, 6.672], [5.719, 9.681, 8.344], [3.438, 0.198, 10.756], [7.748, 8.522, 12.919], [4.353, 1.982, 8.351], [0.433, 1.247, 6.289], [5.031, 0.62, 6.241], [8.786, 10.09, 6.679], [9.148, 9.394, 12.61], [5.095, 8.538, 10.65], [3.412, 8.817, 12.629], [1.553, 7.498, 9.183], [9.752, 8.802, 6.416], [9.444, 0.815, 5.827], [1.853, 4.984, 5.85], [1.384, 5.385, 13.242], [10.489, 5.153, 10.473], [10.325, 7.724, 14.75], [10.36, 8.665, 13.409], [1.618, 4.157, 14.258], [7.189, 4.029, 17.506], [6.125, 2.383, 10.042], [0.121, 3.906, 9.42], [8.699, 10.322, 8.294], [7.514, 8.338, 9.687], [6.455, 4.956, 10.988], [7.039, 5.281, 13.848], [0.448, 6.593, 9.894], [1.522, 1.823, 10.03], [2.088, 3.343, 7.784], [0.695, 4.839, 11.882], [8.369, 9.776, 9.819], [4.774, 3.025, 9.497], [8.378, 2.957, 10.844], [6.69, 2.039, 12.627], [5.295, 6.881, 6.815], [2.47, 9.116, 17.625], [7.906, 0.432, 22.528], [7.578, 9.182, 20.715], [4.278, 5.185, 18.59], [0.414, 9.16, 18.121], [3.449, 7.274, 14.954], [10.346, 0.437, 22.478], [5.049, 9.188, 20.519], [0.692, 5.655, 16.839], [6.759, 3.319, 14.164], [1.215, 3.932, 21.004], [2.655, 3.931, 22.53], [5.096, 7.436, 22.477], [9.051, 5.682, 22.104], [10.484, 3.678, 18.41], [7.906, 3.932, 22.533], [2.328, 2.182, 20.716], [8.635, 1.107, 15.168], [5.769, 1.088, 17.218], [3.9, 5.324, 16.634], [9.58, 1.853, 18.502], [6.236, 7.106, 16.001], [2.656, 0.431, 22.53], [2.95, 3.784, 18.822], [6.143, 4.266, 18.749], [9.157, 7.776, 18.143], [7.578, 2.183, 20.717], [3.8, 5.681, 22.105], [3.801, 9.18, 22.104], [6.465, 3.933, 21.005], [7.645, 2.452, 17.729], [10.005, 5.885, 18.378], [7.593, 9.091, 18.171], [2.328, 9.182, 20.716], [3.694, 7.086, 18.524], [5.61, 9.567, 16.916], [6.28, 7.784, 18.918], [2.542, 1.756, 12.692], [9.211, 10.352, 18.489], [4.214, 2.082, 16.525], [8.057, 9.765, 16.15], [4.062, 0.573, 18.506], [5.164, 5.695, 15.116], [1.214, 0.432, 21.005], [9.052, 2.182, 22.106], [10.346, 3.937, 22.474], [10.3, 2.189, 20.52], [8.776, 3.062, 14.716], [7.906, 7.432, 22.529], [1.215, 7.432, 21.002], [9.051, 9.182, 22.104], [2.655, 7.43, 22.528], [10.299, 9.191, 20.518], [10.299, 5.691, 20.519], [4.359, 9.032, 18.489], [9.962, 1.592, 16.561], [8.424, 5.028, 17.498], [7.208, 8.388, 14.996], [2.328, 5.681, 20.715], [2.688, 1.985, 17.983], [6.465, 7.432, 21.004], [1.089, 0.709, 18.77], [6.464, 0.431, 21.003], [0.492, 6.36, 14.185], [7.578, 5.681, 20.718], [10.346, 7.437, 22.475], [1.007, 7.364, 18.895], [3.8, 2.181, 22.106], [5.05, 2.188, 20.522], [5.096, 3.936, 22.477], [5.096, 0.434, 22.476], [5.049, 5.691, 20.52], [6.634, 0.271, 18.922], [8.809, 7.342, 15.131], [6.658, 1.458, 15.34], [2.34, 7.064, 16.785], [1.793, 2.476, 16.276], [6.356, 4.164, 16.137], [4.76, 3.889, 14.142], [0.143, 3.741, 15.972], [3.101, 2.637, 14.541], [6.984, 6.506, 12.208]]}, "structure_after_r2SCAN": {"cell_angstrom": [10.5, 10.5, 28.0], "elements": "O Si O Si O O O Si Si Si Si O O O O O O O Si O O O O O O O O Si Si O O O Si Si Si Si O O O O O Si O Si Si O O Si O O O Si Si Si O O Si O O O O O O O O O O Si Si O O Si O O O Hf Hf O O O O Hf Hf O O Hf O O O Hf Hf O Hf O O O O O O Hf Hf Hf O Hf Hf O O O O O O O O O Hf Hf Hf O O O O Hf Hf O O O Hf O O Hf O Hf Hf O Hf O O O O Hf O O O O O O O Lu O O O Lu Lu Lu", "tags": "0001110010001000011100110010001011000011000011100001111111001111101111101221112211222212211111211122221112111111111222212222221111212121221222221111111111", "positions_angstrom": [[5.39, 8.342, 6.101], [2.246, 3.444, 6.185], [2.34, 6.485, 8.169], [3.593, 9.067, 11.048], [8.974, 5.289, 10.868], [0.596, 8.344, 15.88], [1.194, 2.421, 5.468], [0.856, 8.887, 6.684], [7.874, 4.18, 10.262], [4.861, 2.137, 6.8], [2.404, 6.354, 6.54], [0.125, 1.775, 7.793], [9.637, 9.345, 10.768], [1.341, 10.381, 6.246], [5.27, 7.155, 8.417], [6.27, 3.005, 6.812], [5.158, 4.375, 8.66], [3.788, 2.905, 10.7], [2.804, 1.623, 11.086], [5.567, 7.174, 13.336], [3.773, 2.955, 5.893], [7.704, 4.504, 8.695], [9.093, 0.187, 13.115], [3.234, 6.053, 12.678], [3.962, 6.274, 6.171], [1.108, 8.76, 8.281], [2.517, 8.099, 10.322], [6.443, 4.4, 7.664], [5.823, 9.786, 6.715], [7.312, 9.922, 6.126], [7.496, 0.184, 10.63], [1.628, 7.661, 5.945], [3.929, 7.378, 13.367], [7.223, 1.718, 11.034], [0.986, 2.712, 8.772], [5.941, 8.342, 9.272], [6.418, 5.698, 6.672], [5.719, 9.681, 8.344], [3.43, 0.125, 10.712], [8.016, 8.305, 12.614], [4.353, 1.982, 8.351], [0.433, 1.247, 6.289], [5.031, 0.62, 6.241], [8.786, 10.09, 6.679], [9.336, 9.277, 12.39], [5.097, 8.503, 10.641], [3.502, 8.748, 12.646], [1.553, 7.498, 9.183], [9.752, 8.802, 6.416], [9.444, 0.815, 5.827], [1.853, 4.984, 5.85], [1.799, 5.379, 13.132], [10.562, 5.176, 10.451], [10.595, 7.659, 14.504], [10.582, 8.6, 13.172], [1.788, 4.092, 14.096], [7.177, 3.83, 17.426], [6.203, 2.259, 9.92], [0.121, 3.906, 9.42], [8.699, 10.322, 8.294], [7.528, 8.255, 9.614], [6.541, 4.659, 11.003], [7.171, 5.253, 13.744], [0.353, 6.62, 9.788], [1.567, 1.846, 10.021], [2.088, 3.343, 7.784], [0.956, 5.036, 11.78], [8.404, 9.681, 9.76], [4.842, 2.991, 9.498], [8.476, 2.734, 10.71], [6.73, 1.923, 12.529], [5.295, 6.881, 6.815], [2.513, 8.901, 17.425], [7.97, 0.192, 22.295], [7.642, 8.942, 20.481], [4.177, 4.949, 18.463], [0.428, 8.948, 17.918], [3.75, 7.208, 14.953], [10.411, 0.196, 22.244], [5.113, 8.948, 20.285], [0.662, 5.443, 16.557], [6.884, 3.243, 14.034], [1.279, 3.692, 20.77], [2.719, 3.69, 22.297], [5.16, 7.196, 22.243], [9.116, 5.442, 21.87], [10.421, 3.402, 18.026], [7.97, 3.692, 22.299], [2.392, 1.942, 20.482], [8.633, 0.869, 14.919], [5.79, 0.906, 17.074], [3.947, 5.092, 16.482], [9.578, 1.59, 18.272], [6.523, 6.904, 16.008], [2.72, 0.191, 22.296], [2.763, 3.593, 18.641], [6.004, 3.94, 18.552], [9.2, 7.549, 17.834], [7.642, 1.943, 20.483], [3.864, 5.441, 21.871], [3.865, 8.94, 21.87], [6.529, 3.693, 20.772], [7.672, 2.269, 17.591], [10.036, 5.683, 18.139], [7.571, 8.796, 17.79], [2.392, 8.942, 20.482], [3.71, 6.865, 18.33], [5.612, 9.407, 16.726], [6.328, 7.554, 18.7], [2.589, 1.659, 12.656], [9.192, 10.08, 18.159], [4.276, 2.03, 16.459], [8.068, 9.441, 15.696], [4.071, 0.369, 18.327], [5.307, 5.576, 15.119], [1.278, 0.192, 20.771], [9.116, 1.942, 21.872], [10.411, 3.697, 22.24], [10.365, 1.949, 20.286], [8.862, 2.873, 14.495], [7.97, 7.192, 22.296], [1.28, 7.192, 20.768], [9.115, 8.942, 21.871], [2.72, 7.19, 22.294], [10.364, 8.951, 20.285], [10.363, 5.45, 20.285], [4.375, 8.822, 18.277], [9.94, 1.311, 16.311], [8.296, 4.918, 17.635], [7.457, 7.896, 14.656], [2.392, 5.44, 20.482], [2.688, 1.758, 17.795], [6.529, 7.192, 20.77], [1.09, 0.476, 18.55], [6.529, 0.191, 20.77], [1.2, 6.547, 14.098], [7.642, 5.441, 20.484], [10.411, 7.197, 22.241], [1.041, 7.122, 18.658], [3.865, 1.941, 21.872], [5.114, 1.947, 20.288], [5.16, 3.696, 22.243], [5.16, 0.193, 22.242], [5.113, 5.45, 20.287], [6.702, 0.013, 18.688], [9.158, 6.97, 14.71], [6.705, 1.36, 15.216], [2.339, 6.862, 16.568], [1.835, 2.201, 16.054], [6.5, 4.039, 15.985], [4.9, 3.856, 14.022], [0.192, 3.458, 15.75], [3.253, 2.562, 14.458], [7.096, 6.349, 12.003]]}, "run_times": ["melt and quench of 2 cells with the learned potential PET-MAD, 64 runs (154 atoms): 1,735 to 4,875 s each on 4 vCPUs (AMD EPYC, Intel Xeon).", "r²SCAN relaxation, 128 runs (154 atoms): 93 to 988 s each on 16 vCPUs (AMD EPYC, Intel Xeon).", "HSE06 single point, 4 runs (154 atoms): 385 to 633 s each on 16 vCPUs (AMD EPYC, Intel Xeon)."]}